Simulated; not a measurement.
{"formula": "SrBi3", "space_group": "Pm-3m", "property": "Raman spectrum", "method": {"name": "harmonic modes at Γ, from force constants by displacements in r²SCAN+rVV10", "program": "Our DFT code, with our own scripts for the modes and their symmetries", "known_error": "In our tests on 8 metals, half of 23 measured Raman lines were met within 2.1%, but three were 13 to 15% off."}, "notes": ["The k-points can move a metal's low modes far: in our tests a denser mesh raised one by half in one metal, and made a large imaginary one real in another.", "The vibrations are calculated without spin–orbit coupling, which can shift them with such heavy atoms."], "structure": {"cell": {"a": 5.019}, "sites": [["Sr", "1a", 0, 0, 0], ["Bi", "3c", 0, 0.5, 0.5]], "relaxed_in": "r²SCAN+rVV10", "starting_structure": "a calculated one from the Materials Project"}, "values": {"lines_allowed_by_symmetry": 0, "strongest_line_cm-1": null, "strongest_line_percent_of_area": null, "strongest_line_efficiency_1e-9_per_cm_per_sr": 0, "total_efficiency_1e-9_per_cm_per_sr": 0, "lines": [], "optical_modes_by_where_symmetry_allows_them": {"infrared": "2T1u", "neither Raman nor infrared": "T2u"}}, "ground_state": {"method": "r²SCAN+rVV10", "program": "our DFT code", "energy_above_hull_meV_per_atom": 35, "magnetic_order": "none"}, "repeats": [{"of": "the Raman spectrum", "report": ["Where the record gives no value, any figure that this repeat has for it isn't a value either.", "The force constants were calculated again, by displacements in VASP with r²SCAN+rVV10, on the first calculation's structure, with no atom relaxed again. The highest mode lies at 120 cm⁻¹. There is no Raman line."]}], "notes_on_the_results": {"notes": ["There is no first-order Raman line. Weaker scattering by pairs of phonons isn't calculated.", "A separate calculation of its harmonic spectrum, by frozen waves, found no imaginary mode at its own wavevectors."]}, "run_times": {"this_property": ["Our DFT code, r²SCAN+rVV10 finite-difference Γ-point phonons with their ground state (4 atoms, 13×13×13 k-mesh): 41 s on 16 vCPUs (AMD EPYC)."]}}